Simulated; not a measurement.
{"layers_of": "CH2CHCH2", "formula": "C3H5", "series": "Only the coverage changes.", "face": "CoSi(100)", "about": "Part of a network of reactions for the thermal atomic layer deposition of CoSi on itself. The slab was cut from the crystal at rev-vdW-DF2's lattice (a = 4.419 Å), and is 7.5 Å thick, with its lowest 50% of atoms held and Co and Si outermost. In rev-vdW-DF2 it had the lowest surface energy, by only 1 to 3%, of 29 endings of 6 low-index faces that aren't polar, each in its smallest cell, at chemical potentials midway between those of the film's equilibria with its two neighbouring solids. In rev-vdW-DF2's tests of this slab with Cl, CO and an adatom, a finer k-mesh than the energies' moved an energy of adsorption by up to 0.008 eV (0.5%), a wider cell (where the site was the same) by 0.005 eV (0.3%), and more held layers by 0.01 eV (0.7%), where the percentages are of those energies' mean size. The clean slab has no moment in rev-vdW-DF2, but r²SCAN+rVV10 has a magnetic state that is 20 meV an atom lower, which isn't used.", "method": "Plane-wave PAW DFT in our DFT code. rev-vdW-DF2 made the structures and vibrations, from starts that learned potentials proposed, and r²SCAN+rVV10, optB88-vdW and RPBE are single points on those structures. optB88-vdW is close kin to rev-vdW-DF2, so their agreement shows little. RPBE has no dispersion, so it binds large fragments too weakly, to the slab and to each other. A star marks what is adsorbed. Energies are electronic, with no zero-point energy unless they say so. PET-MAD ran with D3 dispersion. The slab is Co48Si48, with its lowest 48 atoms held, in a cell of 1.17 nm² by 27.5 Å, with a dipole correction. Its k-mesh is 2×2 shifted for structures and 3×3 for energies, which are extrapolated from a Gaussian smearing of 0.2 eV. Each energy had a search for lower electronic states. rev-vdW-DF2's also tested for a magnet, and the other methods have spin only where it found one. Each layer is the lowest that was found with every copy whole and touching the slab, and with no atom of the slab over about 1.8 Å from its site. It has to repeat with the cell, so an order that doesn't fit is missed. Copies may not come within bonding distance, of about 1.25 single bonds, except by metal, Si or B atoms, or as bare P. Nothing here tests a layer against breaking up, or against a compound of the film.", "known_errors": ["Against 9 binding energies of H, O and small molecules on Ru, Rh and Ir, derived from measurements, the mean absolute error was 0.33 eV (29% of the mean size) in rev-vdW-DF2, 0.49 (43%) in r²SCAN+rVV10, 0.33 (29%) in optB88-vdW and 0.29 (25%) in RPBE. In rev-vdW-DF2, all of them were too strong. RPBE's error is mostly that of NH₃ and two alkanes, which it binds too weakly or not at all. In rev-vdW-DF2, 7 differences between them of over 0.2 eV (0.61 on average) were 25% off, and 100% had the right sign. So rev-vdW-DF2 missed our pass mark (0.2 eV and 25%, with differences under 50% off and 85% right in sign). Trends between faces are barely tested. No measured case had a halogen, a precursor or a large ligand, or was on Mo or a compound.", "Against the 7 densest layers seen in vacuum on Ru and Rh, the mean absolute error was 0.10 of a layer (17% of the mean size) in rev-vdW-DF2, 0.14 (23%) in r²SCAN+rVV10, 0.10 (17%) in optB88-vdW and 0.08 (14%) in RPBE. Ours end where one more molecule binds by under 30 kT, partly at assumed temperatures, and Cl's and Br's were 56% and 31% too dense in rev-vdW-DF2, though slow sticking may limit the measured ones. Against 2 measured falls of binding with coverage on Ru, the mean absolute error was 0.18 eV (41% of the mean size) in rev-vdW-DF2, 0.15 (34%) in r²SCAN+rVV10, 0.18 (40%) in optB88-vdW and 0.07 (16%) in RPBE. So rev-vdW-DF2 met our pass mark (20% in the layers, and 0.2 eV and 50% in the falls). No measured case was of a large ligand, or on Mo or a compound.", "For 42 random fragments and faces, a search twice as long from another seed differed by 0.010 eV a copy on average over 216 counts (4% of their mean change with coverage), and 0.24 at worst, where no atom of the slab had moved by over 0.8 Å. Where one had, it was 0.037 eV a copy on average over 69 counts (11% of their mean change with coverage), and 0.23 at worst.", "In 54 random cases with no spin in the narrower cells, VASP's r²SCAN+rVV10 gave the changes in a copy's mean energy with coverage within 0.011 eV of this program's on average (2.4% of their mean size), and 0.05 eV at worst."], "search": "At each count the learned potential PET-MAD began 48 to 96 relaxations, of ordered and random arrangements and of changes to the lowest. Another learned potential also ranked the lowest, with short anneals. DFT relaxed up to 4 of each count, and a lower one may exist.", "reaction": "3 CH4(g) → CH2CHCH2* + 3.5 H2(g)", "how_to_read": "A further copy's energy is the mean for those added since the row before. Structures have z from the clean slab's highest atom, and leave out H. Distances between copies leave out H.", "clean_face_in_rev-vdW-DF2": {"sides_Å": [[12.5, 0.0], [-3.12, 9.37]], "repeats_of_its_smallest_cell": 6, "work_function_eV": 4.79, "highest_atoms_Å": "Si 7.82 3.70 -2.17; Si 10.94 0.57 -2.17; Si 1.57 3.70 -2.17; Si 4.69 0.57 -2.17; Si 4.69 6.82 -2.17; Si -1.56 6.82 -2.17; Co 5.61 4.66 -2.16; Co 8.74 1.54 -2.16; Co -0.64 4.66 -2.16; Co 2.48 1.54 -2.16; Co 2.48 7.79 -2.16; Co 8.73 7.79 -2.16; Co 4.73 2.49 -0.87; Co 4.74 8.74 -0.87; Co 10.98 2.49 -0.86; Co -1.52 8.74 -0.87; Co 1.61 5.62 -0.87; Co 7.86 5.61 -0.87; Si 6.86 1.55 -0.64; Si 6.86 7.79 -0.64; Si 0.61 1.55 -0.64; Si 0.61 7.80 -0.64; Si 3.73 4.67 -0.64; Si 9.98 4.67 -0.64; Si 6.35 4.07 0.00; Si 9.47 0.95 0.00; Si 0.10 4.08 0.00; Si 3.22 0.95 0.00; Si 3.22 7.20 0.00; Si 9.47 7.20 0.00; Co 8.46 3.07 -0.07; Co 8.46 9.32 -0.07; Co 2.21 3.08 -0.07; Co 2.21 9.33 -0.07; Co 5.34 6.20 -0.07; Co -0.91 6.20 -0.07"}, "layers": [{"copies": 1, "per_nm²": 0.9, "each_further_copy_eV": {"rev-vdW-DF2": 1.83, "r²SCAN+rVV10": 2.02, "optB88-vdW": 1.83, "RPBE": 2.9, "range": "1.07 eV, 50% of their mean size (0.19 eV without RPBE)", "signs": "agree"}, "in_rev-vdW-DF2": {"copies_by_their_bonds": {"C to 1 Co (×2); C to 1 Si": 1}, "bonds_to_the_slab_Å": {"C–Co": "2.08 to 2.15", "C–Si": "1.93"}, "mean_bader_charge_e": -0.68, "work_function_eV": 4.5, "largest_move_of_a_slab_atom_Å": 0.2, "structure_Å": "C -2.97 6.91 2.02; C -1.72 6.08 2.03; C -0.44 6.65 2.05"}}, {"copies": 2, "per_nm²": 1.7, "each_further_copy_eV": {"rev-vdW-DF2": 1.88, "r²SCAN+rVV10": 2.08, "optB88-vdW": 1.86, "RPBE": 3.03, "range": "1.17 eV, 53% of their mean size (0.22 eV without RPBE)", "signs": "agree"}, "mean_of_all_copies_eV": {"rev-vdW-DF2": 1.86, "r²SCAN+rVV10": 2.05, "optB88-vdW": 1.84, "RPBE": 2.96}, "in_rev-vdW-DF2": {"copies_by_their_bonds": {"C to 1 Co (×2); C to 1 Si": 2}, "bonds_to_the_slab_Å": {"C–Co": "2.07 to 2.15", "C–Si": "1.93"}, "to_the_nearest_other_copy_Å": "3.74", "mean_bader_charge_e": -0.7, "work_function_eV": 4.29, "largest_move_of_a_slab_atom_Å": 0.22, "structure_Å": "C -2.96 6.93 2.01; C -1.73 6.06 2.02; C -0.44 6.58 2.06; C 3.28 6.93 2.01; C 4.51 6.06 2.02; C 5.81 6.59 2.06"}}, {"copies": 3, "per_nm²": 2.6, "each_further_copy_eV": {"rev-vdW-DF2": 2.05, "r²SCAN+rVV10": 2.27, "optB88-vdW": 2.02, "RPBE": 3.24, "range": "1.22 eV, 51% of their mean size (0.25 eV without RPBE)", "signs": "agree"}, "mean_of_all_copies_eV": {"rev-vdW-DF2": 1.92, "r²SCAN+rVV10": 2.12, "optB88-vdW": 1.9, "RPBE": 3.06}, "in_rev-vdW-DF2": {"copies_by_their_bonds": {"C to 1 Co (×2); C to 1 Si": 3}, "bonds_to_the_slab_Å": {"C–Co": "2.07 to 2.15", "C–Si": "1.93"}, "to_the_nearest_other_copy_Å": "3.72 to 3.80", "mean_bader_charge_e": -0.73, "work_function_eV": 4.16, "largest_move_of_a_slab_atom_Å": 0.22, "structure_Å": "C 3.30 7.01 2.00; C 4.50 6.11 2.03; C 5.82 6.59 2.06; C -2.98 6.91 2.02; C -1.74 6.05 2.02; C -0.45 6.58 2.07; C 1.72 3.30 2.11; C 2.86 2.49 2.00; C 2.85 1.00 2.02"}}, {"copies": 4, "per_nm²": 3.4, "each_further_copy_eV": {"rev-vdW-DF2": 2.09, "r²SCAN+rVV10": 2.33, "optB88-vdW": 2.09, "RPBE": 3.4, "range": "1.31 eV, 53% of their mean size (0.24 eV without RPBE)", "signs": "agree"}, "mean_of_all_copies_eV": {"rev-vdW-DF2": 1.96, "r²SCAN+rVV10": 2.17, "optB88-vdW": 1.95, "RPBE": 3.14}, "in_rev-vdW-DF2": {"copies_by_their_bonds": {"C to 1 Co (×2); C to 1 Si": 4}, "bonds_to_the_slab_Å": {"C–Co": "2.06 to 2.16", "C–Si": "1.93 to 1.94"}, "to_the_nearest_other_copy_Å": "3.35 to 3.36", "mean_bader_charge_e": -0.75, "work_function_eV": 4.07, "largest_move_of_a_slab_atom_Å": 0.22, "structure_Å": "C 6.49 3.48 2.04; C 7.99 3.43 2.02; C 8.74 2.24 2.07; C -2.98 7.08 2.01; C -1.74 6.23 2.02; C -0.44 6.76 2.00; C 0.24 3.48 2.04; C 1.74 3.43 2.02; C 2.49 2.24 2.07; C 3.27 7.08 2.01; C 4.51 6.23 2.02; C 5.81 6.76 2.00"}}, {"copies": 5, "per_nm²": 4.3, "each_further_copy_eV": {"rev-vdW-DF2": 2.85, "r²SCAN+rVV10": 2.99, "optB88-vdW": 2.83, "RPBE": 4.55, "range": "1.72 eV, 52% of their mean size (0.16 eV without RPBE)", "signs": "agree"}, "mean_of_all_copies_eV": {"rev-vdW-DF2": 2.14, "r²SCAN+rVV10": 2.34, "optB88-vdW": 2.13, "RPBE": 3.43}, "in_rev-vdW-DF2": {"copies_by_their_bonds": {"C to 1 Co (×2); C to 1 Si": 5}, "bonds_to_the_slab_Å": {"C–Co": "2.06 to 2.19", "C–Si": "1.92 to 1.94"}, "to_the_nearest_other_copy_Å": "3.11 to 3.32", "mean_bader_charge_e": -0.75, "work_function_eV": 4.04, "largest_move_of_a_slab_atom_Å": 0.23, "structure_Å": "C -3.03 7.18 2.00; C -1.82 6.30 2.03; C -0.52 6.78 2.01; C 9.31 0.92 2.02; C 8.46 2.15 2.01; C 9.04 3.42 1.99; C 0.15 3.51 2.04; C 1.65 3.47 2.03; C 2.39 2.28 2.09; C 5.82 4.01 1.96; C 5.12 5.32 1.93; C 5.80 6.54 1.98; C 2.77 7.35 2.01; C 2.90 8.83 1.95; C 1.83 9.72 2.09"}}, {"copies": 6, "per_nm²": 5.1, "each_further_copy_eV": {"rev-vdW-DF2": 3.83, "r²SCAN+rVV10": 3.92, "optB88-vdW": 3.96, "RPBE": 6.07, "range": "2.24 eV, 50% of their mean size (0.13 eV without RPBE)", "signs": "agree"}, "mean_of_all_copies_eV": {"rev-vdW-DF2": 2.42, "r²SCAN+rVV10": 2.6, "optB88-vdW": 2.43, "RPBE": 3.87}, "in_rev-vdW-DF2": {"copies_by_their_bonds": {"C to 1 Co (×2); C to 1 Si": 6}, "bonds_to_the_slab_Å": {"C–Co": "2.05 to 2.11", "C–Si": "1.93"}, "to_the_nearest_other_copy_Å": "2.99", "mean_bader_charge_e": -0.76, "work_function_eV": 4.08, "largest_move_of_a_slab_atom_Å": 0.14, "structure_Å": "C 8.94 7.18 1.94; C 8.16 8.44 1.88; C 8.84 9.66 1.98; C 5.81 4.05 1.94; C 5.03 5.32 1.88; C 5.72 6.53 1.98; C -0.44 4.05 1.94; C -1.22 5.32 1.88; C -0.53 6.53 1.98; C 2.69 7.18 1.94; C 1.91 8.44 1.88; C 2.59 9.66 1.98; C 8.94 0.93 1.94; C 8.16 2.19 1.88; C 8.84 3.41 1.98; C 2.69 0.93 1.94; C 1.91 2.19 1.88; C 2.59 3.41 1.98"}}, {"copies": 7, "per_nm²": 6.0, "each_further_copy_eV": {"rev-vdW-DF2": 5.27, "r²SCAN+rVV10": 6.05, "optB88-vdW": 4.78, "RPBE": 5.24, "range": "1.27 eV, 24% of their mean size (1.27 eV without RPBE)", "signs": "agree"}, "mean_of_all_copies_eV": {"rev-vdW-DF2": 2.83, "r²SCAN+rVV10": 3.09, "optB88-vdW": 2.77, "RPBE": 4.06}, "in_rev-vdW-DF2": {"copies_by_their_bonds": {"C to 1 Co (×2); C to 1 Si": 3, "C to 1 Co": 2, "C to 1 Co and 1 Si; H to 1 Co": 1, "C to 1 Si": 1}, "bonds_to_the_slab_Å": {"C–Co": "2.06 to 2.27", "C–Si": "1.90 to 1.96", "H–Co": "1.68"}, "to_the_nearest_other_copy_Å": "3.04 to 3.21", "mean_bader_charge_e": -0.55, "work_function_eV": 4.32, "largest_move_of_a_slab_atom_Å": 0.25, "structure_Å": "C 2.24 8.46 4.32; C 1.75 9.03 3.21; C 2.54 9.48 2.06; C 3.91 2.59 3.94; C 3.86 2.53 2.60; C 2.79 1.90 1.79; C 9.14 9.56 1.94; C 8.29 8.44 1.95; C 8.82 7.05 1.85; C 8.50 3.66 2.06; C 8.13 2.32 1.97; C 9.06 1.16 2.03; C -0.52 3.73 2.04; C 0.42 3.59 3.19; C 0.21 2.81 4.26; C -1.04 6.53 4.22; C -0.89 7.20 3.06; C -0.08 6.82 1.91; C 3.09 6.29 1.90; C 4.50 5.83 1.99; C 5.54 6.75 2.05"}}, {"copies": 8, "per_nm²": 6.8, "each_further_copy_eV": {"rev-vdW-DF2": 4.84, "r²SCAN+rVV10": 5.21, "optB88-vdW": 4.69, "RPBE": 6.11, "range": "1.42 eV, 27% of their mean size (0.52 eV without RPBE)", "signs": "agree"}, "mean_of_all_copies_eV": {"rev-vdW-DF2": 3.08, "r²SCAN+rVV10": 3.36, "optB88-vdW": 3.01, "RPBE": 4.32}, "in_rev-vdW-DF2": {"copies_by_their_bonds": {"C to 1 Co and 1 Si; H to 1 Co": 2, "C to 1 Co (×2); C to 1 Si": 2, "C to 1 Si": 2, "C to 1 Co": 2}, "bonds_to_the_slab_Å": {"C–Co": "2.00 to 2.35", "C–Si": "1.93 to 1.99", "H–Co": "1.66 to 1.69"}, "to_the_nearest_other_copy_Å": "3.00 to 3.20", "mean_bader_charge_e": -0.54, "work_function_eV": 4.26, "largest_move_of_a_slab_atom_Å": 0.28, "structure_Å": "C 2.27 1.59 4.23; C 3.05 1.76 3.16; C 2.53 1.68 1.76; C 8.80 3.67 1.92; C 8.28 2.37 1.92; C 9.10 1.15 2.00; C 0.01 3.62 2.19; C 0.93 4.35 3.10; C 0.60 4.83 4.31; C 4.18 6.46 1.78; C 4.69 7.24 2.94; C 4.35 7.03 4.22; C -1.62 7.56 4.10; C -1.05 7.61 2.88; C -0.94 6.46 1.99; C 1.64 8.70 4.34; C 1.90 8.38 3.06; C 2.55 9.29 2.09; C 5.50 3.59 1.93; C 5.99 4.14 3.23; C 6.27 3.43 4.33; C 8.96 9.43 2.01; C 8.06 8.37 1.87; C 8.54 6.96 1.80"}}, {"copies": 9, "per_nm²": 7.7, "each_further_copy_eV": {"rev-vdW-DF2": 5.63, "r²SCAN+rVV10": 6.1, "optB88-vdW": 5.57, "RPBE": 7.22, "range": "1.65 eV, 27% of their mean size (0.53 eV without RPBE)", "signs": "agree"}, "mean_of_all_copies_eV": {"rev-vdW-DF2": 3.36, "r²SCAN+rVV10": 3.66, "optB88-vdW": 3.29, "RPBE": 4.64}, "in_rev-vdW-DF2": {"copies_by_their_bonds": {"C to 1 Si": 3, "C to 1 Co": 2, "C to 1 Co and 1 Si": 1, "C to 1 Si; H to 1 Co": 1, "C to 1 Co (×2); C to 1 Si": 1, "C to 1 Co (×3)": 1}, "bonds_to_the_slab_Å": {"C–Co": "2.00 to 2.19", "C–Si": "1.94 to 2.31", "H–Co": "1.79"}, "to_the_nearest_other_copy_Å": "2.92 to 3.19", "mean_bader_charge_e": -0.45, "work_function_eV": 4.35, "largest_move_of_a_slab_atom_Å": 0.42, "structure_Å": "C 1.81 0.10 4.25; C 2.78 -0.13 3.35; C 3.29 0.84 2.35; C 9.75 0.41 4.35; C 8.78 0.66 3.45; C 8.56 0.23 2.02; C 1.35 3.40 1.82; C 2.29 4.27 2.55; C 2.73 4.04 3.79; C 5.19 6.13 2.16; C 6.19 6.59 3.15; C 6.27 6.26 4.45; C -0.78 4.66 4.16; C -1.29 5.44 3.18; C -0.52 6.08 2.09; C 2.98 8.58 4.07; C 2.74 7.63 3.17; C 2.37 7.82 1.73; C 5.66 3.06 2.05; C 6.06 3.29 3.48; C 5.49 2.68 4.53; C 9.28 10.00 1.75; C 8.51 8.84 1.91; C 9.18 7.53 2.00; C 10.00 2.83 1.76; C 8.72 3.25 2.12; C 8.34 4.53 1.70"}}], "denser_layers": "The search stopped once further copies bound over 3.5 eV more weakly than a lone one on PET-MAD. Beyond 8 in the cell further copies bind over 3.5 eV more weakly than a lone one in rev-vdW-DF2, so those rows are forced packings. A real layer may saturate well before that.", "unevenness": "In rev-vdW-DF2 these counts lie above patches of a thinner and a denser layer: 7 (0.21 eV a cell). Either the copies gather into islands, or the cell or the search missed a lower arrangement.", "whether_the_methods_agree_on_further_copies": {"margin_eV": 0.05, "on_each_member's_sign": {"agree": 9, "disagree": 0}, "on_each_pair's_order": {"agree": 30, "disagree": 2, "too_close_to_tell": 4}}, "run_times": ["a search for a fragment's layers with the learned potential PET-MAD (176 atoms): 5,891 s on 16 vCPUs (AMD EPYC).", "anneals by molecular dynamics, and relaxations with a learned potential, and not DFT, 9 runs (104 to 168 atoms): 92 to 155 s each on one shared H100.", "relaxations with a learned potential, and not DFT, 9 runs (104 to 168 atoms): 2 to 3 s each on one shared H100.", "rev-vdW-DF2 relaxation of a slab in our DFT code, 38 runs (96 to 168 atoms): 26 to 588 s each on 16 vCPUs (AMD EPYC, Intel Xeon).", "rev-vdW-DF2 single point on a slab in our DFT code, with a search for lower electronic states, 11 runs (96 to 168 atoms): 41 to 891 s each on 16 vCPUs (AMD EPYC).", "r²SCAN+rVV10 single point on a slab in our DFT code, with a search for lower electronic states, 10 runs (96 to 168 atoms): 236 to 305 s each on 16 vCPUs (AMD EPYC).", "optB88-vdW single point on a slab in our DFT code, with a search for lower electronic states, 10 runs (96 to 168 atoms): 72 to 114 s each on 16 vCPUs (AMD EPYC).", "RPBE single point on a slab in our DFT code, with a search for lower electronic states, 10 runs (96 to 168 atoms): 64 to 102 s each on 16 vCPUs (AMD EPYC)."]}